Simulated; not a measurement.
{"material": "amorphous Ge₇₄Bi₂₀Al₆ oxide", "nominal_atomic_percent": {"Al": 2.09, "Bi": 6.97, "Ge": 25.78, "O": 65.16}, "how_its_cells_were_made": "The learned potential PET-MAD-S 1.6 cooled 6 melts of about 100 atoms (starting temperature 3300 to 3700 K) at 72 to 82 K/ps, with its pressure corrected to DFT's, to 45% of their starting temperature, and then to 300 K in a few ps. VASP, in r²SCAN+rVV10 without spin, then relaxed each glass's atoms and volume at 0 K. Springs kept the hot anions from pairing. So fast a quench leaves more disorder than a real glass has, and the composition may really crystallise or unmix.", "cell": "Number 1 of 6. One cell's values scatter about the glass's.", "atoms_in_the_cell": {"Al": 2, "Bi": 8, "Ge": 26, "O": 67}, "structure": {"method": "A learned potential's quench, last relaxed in r²SCAN+rVV10 by our DFT code.", "cubic_cell_side_angstrom": 11.437, "positions_angstrom": {"Al": [[7.76, 9.64, 10.57], [6.95, 3.58, 7.24]], "Bi": [[4.63, 7.24, 5.44], [4.81, 7.51, 11.42], [0.45, 11.37, 3.18], [9.67, 2.26, 8.89], [0.65, 0.71, 6.64], [10.48, 3.38, 3.32], [3.79, 3.65, 9.07], [9.34, 6.95, 9.16]], "Ge": [[6.5, 6.09, 2.72], [4.98, 1.9, 0.35], [2.4, 9.06, 8.79], [0.67, 0.07, 10.5], [8.0, 1.1, 11.39], [7.75, 6.03, 5.51], [1.62, 5.78, 4.8], [10.33, 6.56, 5.91], [7.09, 4.8, 9.74], [5.56, 10.27, 4.03], [1.42, 2.62, 0.92], [0.64, 4.4, 7.53], [1.93, 9.0, 0.53], [7.71, 10.26, 2.04], [5.96, 0.65, 6.62], [1.12, 8.73, 5.96], [11.05, 4.73, 11.03], [2.8, 3.72, 3.48], [6.71, 2.96, 2.87], [8.51, 4.75, 0.9], [2.0, 6.22, 9.92], [3.07, 1.08, 4.82], [8.37, 1.55, 5.27], [3.65, 10.9, 1.77], [5.55, 9.45, 8.25], [10.32, 9.34, 0.6]], "O": [[9.14, 2.35, 11.02], [1.81, 10.62, 1.36], [0.12, 0.44, 8.94], [2.81, 2.8, 1.99], [1.88, 9.73, 7.28], [9.39, 9.6, 2.05], [4.03, 3.13, 11.05], [2.3, 7.49, 5.41], [1.56, 1.46, 11.05], [5.77, 4.28, 8.7], [5.44, 11.17, 8.0], [4.53, 8.9, 4.21], [0.28, 6.28, 10.45], [8.25, 3.35, 2.1], [10.97, 3.72, 9.57], [1.67, 9.89, 10.27], [2.56, 7.45, 11.28], [3.68, 9.16, 1.1], [3.7, 5.64, 10.06], [1.1, 4.18, 3.78], [10.29, 4.52, 1.27], [11.09, 8.08, 6.61], [8.35, 11.23, 10.31], [0.06, 6.51, 4.52], [3.99, 0.46, 0.38], [5.56, 8.58, 6.77], [0.12, 2.03, 1.98], [6.1, 4.52, 3.39], [10.69, 5.49, 7.33], [0.16, 2.76, 7.19], [1.22, 4.2, 0.24], [7.95, 0.54, 1.63], [4.97, 0.11, 5.19], [6.95, 9.42, 0.69], [7.61, 0.2, 6.17], [6.76, 6.95, 4.3], [6.41, 1.61, 10.83], [3.74, 2.69, 4.53], [1.82, 4.89, 6.29], [2.89, 0.0, 3.37], [0.31, 8.41, 0.98], [5.12, 6.75, 1.92], [2.77, 0.86, 6.54], [8.69, 7.13, 6.56], [6.6, 5.06, 6.32], [0.82, 10.06, 4.91], [5.42, 2.28, 1.99], [7.02, 1.89, 4.18], [9.89, 1.32, 4.45], [7.3, 6.5, 9.47], [9.3, 8.67, 10.74], [9.32, 5.45, 10.76], [1.24, 1.42, 4.55], [1.74, 4.73, 8.85], [6.84, 9.02, 9.28], [8.41, 2.85, 6.41], [7.29, 10.0, 3.74], [4.09, 9.1, 9.23], [9.25, 5.43, 4.81], [5.74, 2.3, 7.03], [5.3, 10.9, 2.43], [3.17, 5.44, 3.88], [8.01, 6.17, 1.84], [10.87, 10.96, 0.17], [1.88, 7.43, 8.62], [6.96, 4.42, 0.01], [8.15, 3.89, 8.65]]}}, "density": {"method": "The volume that VASP's r²SCAN+rVV10 gave after the learned potential's quench.", "known_error": "It was 4% from the measured density (root mean square) in 45 oxide glasses and dense films.", "g_per_cm3": 5.2}, "thermal_conductivity": {"method": "Calculated by the harmonic theory of Allen and Feldman, in r²SCAN+rVV10 without spin, by our plane-wave PAW DFT code. That relaxed the cell's atoms again at its volume, to 0.003 eV/Å, and found its force constants by perturbation theory, at 500 eV and Γ. They were interpolated to 4×4×4 wavevectors, with the long-ranged forces of the Born charges. A mode's diffusivity sums its couplings to the others by the heat flux, and we gave that sum's delta function a Gaussian's standard deviation of 1 meV, which is four spacings of the lower half of the modes. The modes have Bose–Einstein statistics, and the structure is frozen at every temperature. Anharmonicity, the long free paths of sound waves, any electrons' heat and a film's interfaces are left out.", "known_error": "It usually reads low, and it failed its check on films. For about 55 bulk oxide glasses at room temperature, it gave a median 0.8 of the measured value, and 0.65 to 1.1 for eight in ten. About a quarter of those were measured as diffusivities, which we multiplied by our own heat capacities. For 19 oxide and nitride films the median was 0.8 too, but that range was 0.5 to 1.6, and it predicted the changes between one laboratory's films no better than assuming none. In–Zn and In–Ga–Zn oxides read 0.45 to 0.75, and no oxide of Hf or Zr could be checked. Other temperatures are nearly unchecked, and the cold values can be much lower still, as Si₃N₄'s was at 100 K.", "cautions": ["Some of these results are doubtful; see the notes after them."], "at_300_k_w_per_m_k": 0.518, "along_x_y_and_z_at_300_k_w_per_m_k": [0.527, 0.505, 0.522], "by_temperature_w_per_m_k": {"100 K": 0.307, "150 K": 0.393, "200 K": 0.449, "250 K": 0.489, "300 K": 0.518, "400 K": 0.557, "500 K": 0.579, "600 K": 0.593}, "notes_on_the_results": {"cautions": ["In this cell, some interpolated modes away from Γ are imaginary, and are left out."]}}, "dielectric_response": {"method": "Perturbation theory in r²SCAN+rVV10 by our DFT code, on a shifted 2×2×2 mesh, with the ions' part from the harmonic modes at Γ. One soft mode can dominate that part in a cell.", "known_error": "These weren't themselves checked against measurements. In 356 oxide cells both constants were a median 2% above those of a method in VASP, whose static constant erred by about 25% against measured oxides. That one was 1.6 to 1.8 times too high for five of nine films with much La or Zr, and only 0.4 to 0.6 of the four highest measured constants, those of Nb₂O₅, SrTa₂O₆, LaLuO₃ and a bismuth borate.", "electronic_dielectric_constant": 3.41, "static_dielectric_constant": 14.0, "mean_born_charges_e": {"Al": 2.83, "Bi": 3.99, "Ge": 3.48, "O": -1.91}}, "run_times": ["r²SCAN+rVV10 relaxation, perturbation theory with a field and Allen–Feldman sums in our DFT code (103 atoms): 747 s on 16 vCPUs (AMD EPYC)."]}